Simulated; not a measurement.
{"formula": "Ba2AgZn4Ge3", "space_group": "P-4m2", "property": "Bader charges", "method": {"name": "r²SCAN, with Bader's analysis of the density", "program": "our DFT code", "known_error": "In our tests on over 100 crystals, our DFT code's and VASP's mean charges of an element differed by 0.01 e in the median, and by about 0.3 e at most, in perchlorates, where our DFT code's match a calculation with all the electrons."}, "notes": ["Sites are numbered by element in the order of the structure's list, and are given only where an element's atoms differ by 0.05 e or more.", "A Bader charge is not an oxidation state: in a salt it's usually smaller, and in an alloy it also counts how the atoms share the space.", "Our own script averages the atoms' charges, and gives any maximum of the density on a bond between two like atoms of a non-metal or metalloid to those atoms.", "Electrons between the atoms, as in an electride, count as an atom's unless the density has a maximum there."], "values": {"mean_charges_e": {"Ba": 1.23, "Ag": -0.39, "Zn": 0.09, "Ge": -0.81}, "charges_of_unlike_sites_e": {"Zn1": 0.13, "Zn2": 0.13, "Zn3": 0.04, "Ge1": -0.63, "Ge2": -0.9}, "mean_basin_volumes_Å3": {"Ba": 25.7, "Ag": 22.5, "Zn": 17.1, "Ge": 25.2}}, "structure": {"cell": {"a": 4.541, "c": 10.572}, "sites": [["Ba", "2g", 0, 0.5, 0.2554], ["Ag", "1a", 0, 0, 0], ["Zn", "1c", 0.5, 0.5, 0.5], ["Zn", "1d", 0, 0, 0.5], ["Zn", "2g", 0, 0.5, 0.8734], ["Ge", "1b", 0.5, 0.5, 0], ["Ge", "2g", 0, 0.5, 0.6296]], "relaxed_in": "r²SCAN", "starting_structure": "a calculated one from the Alexandria database"}, "ground_state": {"method": "r²SCAN", "program": "our DFT code", "energy_above_hull_meV_per_atom": 28, "magnetic_order": "none"}, "run_times": {"this_property": ["Our DFT code, r²SCAN single point with Bader charges (10 atoms, 384 k-points): 43 s on 4 vCPUs (AMD EPYC)."]}}